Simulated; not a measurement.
{"step": "H in the O vacancy + H on a nearby anion → the vacancy + H₂, in a cell of charge +2", "site": "a vacancy of O", "place": "5.7 Å into the amorphous HfO₂ from interface 1, amorphous InGaZnO₄ under amorphous HfO₂", "stack": "amorphous HfO₂ on amorphous InGaZnO₄", "series": ["the reactions of one O vacancy (at O221, a vacancy of O) in a stack of amorphous HfO₂ on amorphous InGaZnO₄, by the reagent", "the step H in the O vacancy + H on a nearby anion → the vacancy + H₂, in a cell of charge +2, at the O vacancy of amorphous HfO₂ in a stack of amorphous HfO₂ on amorphous InGaZnO₄, by its depth at interface 1, amorphous InGaZnO₄ under amorphous HfO₂", "H in the O vacancy + H on a nearby anion → the vacancy + H₂, in a cell of charge +2, at the vacancy that O221 leaves in a stack of amorphous HfO₂ on amorphous InGa₃Zn₂O₈, and in stacks made from the same glass, by the channel's share of In among In and Ga"], "model": "The clean cell has 260 atoms and is 11.0 × 11.0 Å in the plane. It repeats 14 Å of amorphous InGaZnO₄ and 12 Å of amorphous HfO₂, with no vacuum. The periodic stack has 14 Å of amorphous InGaZnO₄ and 12 Å of amorphous HfO₂, with two abrupt interfaces and no hydrogen. Both glasses were melted and quenched together, with walls to keep their cations from mixing, on the learned potential NEP89, and then annealed on the learned potential PET-MAD, while a restraint kept the layers from polarising along the normal. This one was chosen from 8 that r²SCAN relaxed, by their energies, gaps, built-in fields and odd coordinations. r²SCAN aged it by keeping whichever of 280 local disturbances lowered it, and relaxed its atoms and its period at a fixed area. It is one model of many possible local structures.", "method": "Plane-wave PAW DFT in our DFT code, with waves that fade out about a cutoff of 510 eV and end at 561, the one k-point (¼, ¼, ¼) and 0.01 eV of Gaussian smearing. A model of springs sketched routes for this step, with its possible partners and the sides from which they meet. A learned potential followed those, and proposed 4 routes. The meta-GGA r²SCAN took a single point at each one's top, and relaxed the ends of each, with all atoms free in a fixed lattice. It ran a climbing-image nudged elastic band of five inner images on 2 of them, and the one with about the lowest top is given, with a preference for the named bonds and for low ends. The screened hybrid HSE06 then relaxed that route's ends and band again. The values in the double range-separated hybrid HISS are single points on HSE06's structures. A charge's periodic images are removed by this study's own solution of Komsa and Pasquarello's model for layered dielectrics. A band edge is the bulk's in the same functional, lined up by the potential in its layer. Every functional's start, top and end were solved with a search for lower electronic states. This is one step at one site of one model, and another mechanism can be lower. The energies have no vibrations, tunnelling or temperature.", "known_errors": "Against 10 measured activation energies of H₂'s reaction with dangling bonds and of the H's loss, with zero-point terms, HSE06 was 0.35 eV off on average (16% of their size). That missed our marks, but beat predicting no change between like cases. The others' mean misses were: HISS 0.36 eV (17%), r²SCAN 0.39 eV (18%). At the Si and Ge of a channel, its barriers counted from H₂ in the gas were on average 0.33 eV too low (21%), and its energies to free an H atom 0.48 eV too high (18%). Some of the measured barriers count from H₂ dissolved in the oxide, which could move that first error by 0.1 eV (6%) either way. Those are all in Si, SiGe, SiC or SiO₂, and no other material's, passivant's or step's energy was checked. In 162 cases drawn at random, a wider search from another seed found a top over 0.1 eV lower in r²SCAN for 11, by up to 1.05 eV (65% of its barrier). In 124 cases, VASP's r²SCAN barrier on the same structures differed by 0.01 eV on average (0.9%).", "notes": ["In r²SCAN another route's start, with the reactants placed otherwise, lies 0.06 eV under this one's, so the barrier from there is that much higher.", "In r²SCAN another route's end, with the products placed otherwise, lies 0.06 eV under this one's, so the barrier from there is that much higher.", "The two paths differ in whether O131–Hf175 changes, so some of the functionals' spread may come from that."], "conventions": "The reaction energy is the end's less the start's. Each is this route's own local minimum, with the reactants or the products side by side, and their lowest form can lie well under it. Atoms keep their numbers in the clean stack, but for added ones and the site's own H, which follow those, and z runs across the layers. Each near atom is given in one periodic image, so a bond may cross the cell's edge. An IAO charge is an atom's charge in our DFT code's intrinsic atomic orbitals. This thin cell's gap is wider than the bulk's, so it can hold a carrier on atoms that it would leave in a thick layer.", "bonds_in_HSE06": {"broken": ["Zn53–O99", "O67–Hf145", "O92–Hf180", "O131–Hf175", "O131–H262", "Hf153–O184", "Hf167–H261"], "formed": ["Zn53–O67", "O92–Hf163", "Hf164–H262", "H261–H262"]}, "barrier_eV": {"HSE06": 0.49, "HISS": 0.61, "r²SCAN": 0.41}, "reverse_barrier_eV": {"HSE06": 0.26, "HISS": 0.29, "r²SCAN": 0.31}, "reaction_energy_eV": {"HSE06": 0.23, "HISS": 0.32, "r²SCAN": 0.1}, "agreement_of_the_functionals": {"spread_of_the_barrier": "0.20 eV, or 41% of HSE06's barrier", "all_give_the_reaction_energy_one_sign": true}, "paths": {"HSE06": {"distance_along_it_angstrom": [0.0, 0.81, 1.62, 2.3, 3.0, 3.72, 4.78], "uncorrected_energy_eV": [0.0, 0.02, 0.0, 0.05, 0.06, 0.49, 0.22], "lengths_angstrom": {"Zn53–O67": [2.54, 2.54, 2.55, 2.49, 2.44, 2.43, 2.19], "Zn53–O99": [2.12, 2.11, 2.1, 2.11, 2.14, 2.16, 2.45], "O67–Hf145": [2.59, 2.58, 2.6, 2.83, 3.04, 3.06, 3.05], "O92–Hf163": [3.27, 3.28, 3.26, 3.05, 2.8, 2.72, 2.8], "O92–Hf180": [2.42, 2.45, 2.55, 2.88, 3.13, 3.29, 3.31], "O131–Hf175": [2.55, 2.9, 3.28, 3.25, 3.2, 3.23, 2.89], "O131–H262": [0.97, 0.97, 0.98, 0.98, 0.98, 1.36, 2.24], "Hf153–O184": [2.25, 2.25, 2.29, 2.68, 3.07, 3.13, 3.21], "Hf164–H261": [1.99, 1.99, 1.98, 1.96, 1.93, 2.02, 2.24], "Hf164–H262": [3.3, 2.91, 2.81, 2.81, 2.8, 2.51, 2.21], "Hf167–H261": [2.17, 2.2, 2.24, 2.27, 2.41, 2.87, 2.89], "Hf176–H261": [3.15, 3.15, 3.15, 3.17, 3.16, 2.96, 3.02], "H261–H262": [2.74, 2.23, 1.91, 1.8, 1.67, 0.92, 0.76]}}, "r²SCAN": {"distance_along_it_angstrom": [0.0, 0.91, 1.64, 2.51, 3.28, 3.88, 4.41], "uncorrected_energy_eV": [0.0, 0.04, 0.09, 0.1, 0.41, 0.16, 0.1], "lengths_angstrom": {"Zn53–O67": [2.46, 2.48, 2.39, 2.26, 2.21, 2.19, 2.16], "Zn53–O99": [2.2, 2.17, 2.22, 2.33, 2.4, 2.43, 2.51], "O67–Hf145": [2.59, 2.61, 2.82, 3.06, 3.08, 3.08, 3.06], "O92–Hf163": [3.27, 3.27, 3.07, 2.79, 2.69, 2.71, 2.76], "O92–Hf180": [2.41, 2.45, 2.8, 3.12, 3.31, 3.34, 3.31], "O131–H262": [0.97, 0.98, 0.98, 0.99, 1.33, 1.98, 2.31], "Hf153–O184": [2.25, 2.26, 2.62, 3.1, 3.18, 3.19, 3.22], "Hf164–H261": [1.98, 1.98, 1.96, 1.93, 2.01, 2.19, 2.24], "Hf164–H262": [3.32, 2.9, 2.87, 2.81, 2.53, 2.27, 2.21], "Hf167–H261": [2.17, 2.2, 2.24, 2.37, 2.86, 2.85, 2.87], "Hf176–H261": [3.12, 3.15, 3.17, 3.18, 2.96, 2.93, 3.02], "H261–H262": [2.77, 2.21, 2.01, 1.7, 0.94, 0.77, 0.76]}}}, "hydrogen's_vibrations_in_r²SCAN": {"moving_atoms_with_all_others_held": ["H261", "H262"], "harmonic_modes_per_cm": {"start": [565, 743, 961, 1025, 1381, 3544], "top": ["477i", 566, 1046, 1167, 1499, 1900], "end": [371, 445, 537, 794, 1061, 4076]}, "zero_point_energy_to_add_eV": {"barrier": {"H": -0.127, "D": -0.09}, "reverse_barrier": {"H": -0.069, "D": -0.049}, "reaction_energy": {"H": -0.058, "D": -0.041}}}, "rates": {"about": "Estimates as (kT/h) exp(−barrier/kT), with any zero-point term above, and with no entropy or tunnelling. They are for atoms that already lie as at that end, so the supply of a reactant isn't in them. A barrier under 0.15 eV has none, nor has a path with no top between its ends, or an end that is held or that lies over a dip. The isotope ratio is from the harmonic partition functions of the modes above. An error of 0.1 eV is a factor of 18 at 125 °C, and of 6 at 400 °C.", "forward at 125 °C": {"log10_per_second": {"HSE06": 8.3, "HISS": 6.8, "r²SCAN": 9.3}, "spread_in_decades": 2.5, "rate_over_that_with_D_for_every_moving_H": 3.3}, "forward at 400 °C": {"log10_per_second": {"HSE06": 10.4, "HISS": 9.5, "r²SCAN": 11.0}, "spread_in_decades": 1.5, "rate_over_that_with_D_for_every_moving_H": 2.2}, "reverse at 125 °C": {"log10_per_second": {"HSE06": 10.5, "HISS": 10.1, "r²SCAN": 9.9}, "spread_in_decades": 0.6, "rate_over_that_with_D_for_every_moving_H": 2.6}, "reverse at 400 °C": {"log10_per_second": {"HSE06": 11.7, "HISS": 11.5, "r²SCAN": 11.3}, "spread_in_decades": 0.4, "rate_over_that_with_D_for_every_moving_H": 2.2}}, "electrons_in_HSE06": {"gap of amorphous InGaZnO₄, eV": 2.62, "start": {"iao_charges": {"H261": -0.33, "H262": 0.4, "Hf164": 1.54, "Hf167": 1.51, "Hf176": 1.59, "O131": -0.78}, "localised orbitals over the valence edge of amorphous InGaZnO₄": [{"eV": 0.13, "spin": "both", "filling": 1.0, "largest_shares": {"H261": 0.36, "O254": 0.07, "O201": 0.06}}]}, "top": {"iao_charges": {"H261": -0.2, "H262": 0.24, "Hf164": 1.54, "Hf167": 1.55, "Hf176": 1.56, "O131": -0.79}}, "end": {"iao_charges": {"H261": 0.03, "H262": 0.08, "Hf164": 1.54, "Hf167": 1.54, "Hf176": 1.55, "O131": -0.79}}}, "ends_in_HSE06": {"start": [{"atom": "H261", "bonds_angstrom": {"Hf164": 1.986, "Hf167": 2.171}, "bond_angles_degrees": [117.4]}, {"atom": "H262", "bonds_angstrom": {"O131": 0.969}}, {"atom": "Hf164", "bonds_angstrom": {"H261": 1.986, "O248": 2.074, "O88": 2.116, "O198": 2.143, "O73": 2.228, "O117": 2.282, "O201": 2.372}}, {"atom": "Hf167", "bonds_angstrom": {"O92": 2.032, "O254": 2.063, "O201": 2.109, "O139": 2.114, "O243": 2.169, "H261": 2.171, "O246": 2.371}}, {"atom": "Hf176", "bonds_angstrom": {"O216": 1.99, "O126": 2.012, "O138": 2.057, "O254": 2.084, "O208": 2.17, "O131": 2.335}}, {"atom": "O131", "bonds_angstrom": {"H262": 0.969, "Hf159": 2.183, "Hf176": 2.335, "Hf175": 2.551}, "bond_angles_degrees": [97.6, 98.5, 100.9, 101.2, 101.3, 149.5]}], "end": [{"atom": "H261", "bonds_angstrom": {"H262": 0.764}}, {"atom": "H262", "bonds_angstrom": {"H261": 0.764, "Hf164": 2.211}, "bond_angles_degrees": [81.9]}, {"atom": "Hf164", "bonds_angstrom": {"O198": 2.032, "O248": 2.039, "O88": 2.116, "O73": 2.147, "O117": 2.157, "H262": 2.211, "O201": 2.427}}, {"atom": "Hf167", "bonds_angstrom": {"O92": 1.97, "O254": 2.048, "O139": 2.095, "O201": 2.137, "O246": 2.211, "O243": 2.212}}, {"atom": "Hf176", "bonds_angstrom": {"O126": 1.999, "O131": 2.056, "O216": 2.081, "O138": 2.094, "O254": 2.114, "O208": 2.169}}, {"atom": "O131", "bonds_angstrom": {"Hf159": 1.985, "Hf176": 2.056}, "bond_angles_degrees": [169.4]}]}, "near_atoms_in_HSE06_angstrom": {"start": {"H262": [0.0, 1.2, 0.68], "H261": [0.82, -1.25, -0.24], "O131": [-0.94, 1.12, 0.9], "O198": [-0.17, 1.01, -1.73], "Hf164": [1.53, -0.3, -1.83], "Hf176": [-0.89, -0.71, 2.35], "O126": [1.08, -1.06, 2.52], "Hf159": [-1.87, 2.17, -0.78], "O254": [-0.97, -2.4, 1.13], "O201": [0.02, -2.06, -2.33], "O248": [2.77, 0.75, -0.54], "Hf167": [-0.09, -3.19, -0.56], "O208": [-0.37, 1.09, 3.43], "O64": [-0.29, 3.55, -1.21], "O135": [2.54, 1.43, 2.15], "O92": [1.52, -3.84, 0.5], "O88": [2.99, -1.83, -1.74], "O199": [0.61, 3.51, 1.72], "O202": [3.3, -1.65, 0.84], "O138": [-2.93, -0.42, 2.33], "O140": [-3.6, 1.39, 0.08], "Hf166": [2.11, -2.75, 2.07], "O73": [2.2, 1.58, -2.82], "Hf153": [3.86, 0.26, 1.2], "Hf146": [0.54, 2.65, -2.91], "Hf165": [-4.03, -0.61, 0.67], "O217": [-2.29, 3.53, 0.92], "Hf175": [-1.2, 2.97, 2.64], "O216": [-1.32, -2.15, 3.65], "O117": [1.94, -1.13, -3.92], "Hf180": [0.96, 4.85, 0.03], "O243": [-1.88, -4.09, -1.4], "O184": [3.5, -0.78, 3.16], "Hf163": [4.45, -2.71, -0.39], "O246": [-0.78, -5.07, 0.71], "O139": [0.5, -4.91, -1.64], "O67": [3.05, 0.06, 5.57], "Hf145": [4.31, -1.99, 4.6], "Zn53": [1.39, -1.59, 6.54], "O99": [0.01, -3.17, 6.25]}, "top, those over 0.1 Å from the start": {"H262": [0.0, 0.0, 0.0], "H261": [0.72, -0.55, -0.17], "O131": [-1.09, 0.6, 0.55], "O198": [-0.19, 0.95, -2.01], "Hf164": [1.57, -0.15, -1.96], "Hf176": [-0.98, -0.64, 2.25], "O126": [0.98, -0.9, 2.44], "Hf159": [-1.81, 1.98, -0.78], "O201": [0.12, -2.06, -2.21], "O248": [2.8, 0.91, -0.72], "Hf167": [0.0, -3.31, -0.49], "O208": [-0.51, 1.13, 3.38], "O64": [-0.25, 3.38, -1.27], "O135": [2.62, 1.42, 2.25], "O92": [1.76, -3.27, 0.43], "O88": [2.97, -1.71, -1.69], "O199": [0.57, 3.38, 1.7], "O202": [3.46, -1.38, 1.04], "O138": [-3.04, -0.46, 2.38], "Hf166": [2.18, -2.5, 2.25], "O73": [2.19, 1.7, -2.96], "Hf153": [3.9, 0.59, 0.97], "Hf146": [0.45, 2.64, -3.11], "O217": [-2.21, 3.46, 0.9], "Hf180": [0.9, 4.58, -0.01], "O184": [3.15, -1.03, 3.54], "Hf163": [4.3, -2.64, -0.29], "O246": [-0.57, -5.06, 0.73], "O139": [0.54, -5.01, -1.6], "O67": [2.84, 0.29, 5.74], "Hf145": [4.37, -2.13, 4.67]}, "end, those over 0.1 Å from the start": {"H262": [0.47, -0.26, -0.16], "H261": [1.07, -0.69, 0.04], "O131": [-1.28, 0.8, 0.76], "O198": [-0.14, 0.93, -1.92], "Hf164": [1.61, -0.1, -2.05], "Hf176": [-1.01, -0.62, 2.22], "O126": [0.96, -0.91, 2.41], "Hf159": [-1.86, 2.01, -0.7], "O201": [0.14, -2.02, -2.2], "O248": [2.81, 0.93, -0.76], "Hf167": [-0.04, -3.3, -0.5], "O208": [-0.48, 1.1, 3.43], "O64": [-0.3, 3.4, -1.23], "O135": [2.59, 1.42, 2.24], "O92": [1.7, -3.24, 0.42], "O88": [2.98, -1.67, -1.7], "O199": [0.54, 3.38, 1.7], "O202": [3.41, -1.35, 1.04], "O138": [-3.09, -0.51, 2.42], "O140": [-3.77, 1.44, -0.04], "Hf166": [2.16, -2.52, 2.26], "O73": [2.17, 1.75, -2.99], "Hf153": [3.89, 0.62, 0.95], "Hf146": [0.4, 2.67, -3.07], "Hf180": [0.86, 4.59, 0.01], "O184": [3.1, -1.06, 3.57], "Hf163": [4.32, -2.56, -0.29], "O246": [-0.61, -5.05, 0.73], "O139": [0.51, -5.0, -1.6], "O67": [2.82, 0.27, 5.76], "Hf145": [4.34, -2.15, 4.7], "Zn53": [1.57, -1.39, 6.48], "O99": [0.1, -3.31, 6.09]}}, "other_routes_in_r²SCAN": ["Its top lies 0.21 eV over the given one's."], "run_times": ["r²SCAN relaxation in our DFT code (260 atoms): 120 s on 16 vCPUs (AMD EPYC).", "r²SCAN single point with a search for lower states in our DFT code, 4 runs (260 to 261 atoms): 162 to 859 s each on 32 vCPUs (AMD EPYC, Intel Xeon).", "sketches of the reaction's routes from a model of springs: 4 s on 2 vCPUs (AMD EPYC).", "searches for saddles and their ends with a learned potential, and not DFT (261 atoms): 43 s on one shared H100.", "r²SCAN single point in our DFT code, 4 runs (261 atoms): 62 to 113 s each on 16 vCPUs (AMD EPYC, Intel Xeon).", "r²SCAN relaxation of a reaction's end in our DFT code, 8 runs (261 atoms): 206 to 361 s each on 16 vCPUs (AMD EPYC, Intel Xeon).", "r²SCAN elastic band in our DFT code, 2 runs (261 atoms): 1,127 to 3,859 s each on 32 vCPUs (Intel Xeon).", "HSE06 relaxation in our DFT code (260 atoms): 395 s on 32 vCPUs (AMD EPYC).", "HSE06 single point with a search for lower states in our DFT code (260 atoms): 70 s on one H100.", "HSE06 relaxation of a reaction's end in our DFT code, 2 runs (261 atoms): 30 to 39 s each on one H200.", "HSE06 elastic band in our DFT code (261 atoms): 152 s on one H200.", "HSE06 single point with a search for lower states in our DFT code, 3 runs (261 atoms): 57 to 65 s each on one H200.", "HISS single point with a search for lower states in our DFT code, 4 runs (260 to 261 atoms): 81 to 120 s each on one H200.", "r²SCAN displacements of hydrogen in our DFT code, 3 runs (261 atoms): 598 to 1,054 s each on 16 vCPUs (Intel Xeon)."]}